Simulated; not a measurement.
{"series": "Loss of Me from MMe3(OiPr) as a radical, in the gas", "what_changes": "the central atom, M", "about": "These values are gathered from the members' own records, and the series may have further members that aren't given here. A pair of members is compared in the methods that have both. The methods disagree on it if two put it in opposite orders, each by more than any stated margin, and it's otherwise too close to tell if one is within that margin. Signs are counted likewise. A percentage is null where the mean size is within the margin. Agreement between methods doesn't show that they're right.", "quantities": [{"quantity": "the reaction's enthalpy at 298 K, in kJ/mol", "methods_and_checks": ["Single points, in Gaussian bases, on PBE0-D3(BJ) structures, with shared vibrational and spin–orbit terms. CCSD(T) is in a triple-zeta basis, with MP2's correction to quadruple zeta. A member may never have been made. The check that follows covers only the members that are marked as within it. On 36 measured main-group bond enthalpies (nearly all to H, halogens or alkyls, and none of them to Ga or In), ωB97M-V is off by a mean of 10 kJ/mol (3.1%), and passes the marks that were set beforehand."], "members": [{"member": "SiMe3(OiPr)", "note": "It's within the check.", "ωB97M-V": 399.2, "PBE0-D3(BJ)": 375.7, "r²SCAN-D4": 359.6, "ωB97M(2)": 396.1, "CCSD(T)": 388.4}, {"member": "GeMe3(OiPr)", "note": "It's within the check.", "ωB97M-V": 333.7, "PBE0-D3(BJ)": 324.2, "r²SCAN-D4": 305.4, "ωB97M(2)": 340.2, "CCSD(T)": 337.8}, {"member": "SnMe3(OiPr)", "note": "It's within the check.", "ωB97M-V": 289.1, "PBE0-D3(BJ)": 277.9, "r²SCAN-D4": 256.9, "ωB97M(2)": 292.7, "CCSD(T)": 289.5}], "agreement": {"margin": 4.0, "all methods": {"on_each_member's_sign": {"agree": 3, "disagree": 0}, "on_each_pair's_order": {"agree": 3, "disagree": 0}}, "PBE0-D3(BJ) against ωB97M-V": {"on_each_member's_sign": {"agree": 3, "disagree": 0}, "on_each_pair's_order": {"agree": 3, "disagree": 0}, "mean_difference": -14.7, "mean_absolute_difference_as_percent_of_the_mean_size": 4.3, "mean_absolute_difference_in_changes_between_members_as_percent_of_their_mean_size": 12.7}, "r²SCAN-D4 against ωB97M-V": {"on_each_member's_sign": {"agree": 3, "disagree": 0}, "on_each_pair's_order": {"agree": 3, "disagree": 0}, "mean_difference": -33.4, "mean_absolute_difference_as_percent_of_the_mean_size": 9.8, "mean_absolute_difference_in_changes_between_members_as_percent_of_their_mean_size": 10.3}, "ωB97M(2) against ωB97M-V": {"on_each_member's_sign": {"agree": 3, "disagree": 0}, "on_each_pair's_order": {"agree": 3, "disagree": 0}, "mean_difference": 2.33, "mean_absolute_difference_as_percent_of_the_mean_size": 1.3, "mean_absolute_difference_in_changes_between_members_as_percent_of_their_mean_size": 8.7}, "CCSD(T) against ωB97M-V": {"on_each_member's_sign": {"agree": 3, "disagree": 0}, "on_each_pair's_order": {"agree": 3, "disagree": 0}, "mean_difference": -2.1, "mean_absolute_difference_as_percent_of_the_mean_size": 1.5, "mean_absolute_difference_in_changes_between_members_as_percent_of_their_mean_size": 13.5}}}, {"quantity": "the length of the bond that breaks, in Å", "methods_and_checks": ["Relaxed in PBE0-D3(BJ), in the DFT code. On 33 measured gas-phase bond lengths, PBE0-D3(BJ) is off by a mean of 0.009 Å (0.5%), and passes the marks that were set beforehand."], "members": [{"member": "SiMe3(OiPr)", "PBE0-D3(BJ)": 1.871}, {"member": "GeMe3(OiPr)", "PBE0-D3(BJ)": 1.947}, {"member": "SnMe3(OiPr)", "PBE0-D3(BJ)": 2.143}]}]}